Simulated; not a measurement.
{"formula": "La(HCO2)3", "space_group": "R3m", "property": "refractive index and optical absorption", "method": {"name": "r²SCAN by independent particles, moved to HSE06's gap, without excitons, local fields, phonons or spin–orbit coupling", "program": "dft", "known_error": "In our tests on 54 crystals with direct gaps over 1.2 eV, it missed the refractive index measured below the gap by 3% on average, while Abbe numbers were about a quarter too high, and absorption near the edge was often only half the measured."}, "notes": ["r²SCAN misplaces the f levels of La, so the transitions from or to them are unreliable.", "The onsets share the error of HSE06's gap. In our tests on 19 crystals other than halides to which it gave over 6 eV, HSE06 missed the measured gap, mostly an edge of absorption, by 0.65 eV on average, and was usually too narrow.", "Coordinates of k are in the reciprocal axes of the conventional cell.", "The remaining notes are on the crystal's structure and ground state.", "The gap in r²SCAN is typically 20 to 30% too narrow, by our tests."], "structure": {"cell": {"a": 10.729, "c": 4.171}, "sites": [["La", "3a", 0, 0, 0], ["H", "9b", 0.1616, 0.8384, 0.4569], ["C", "9b", 0.1805, 0.8195, 0.2071], ["O", "9b", 0.135, 0.865, 0.9861], ["O", "9b", 0.248, 0.752, 0.1638]], "relaxed_in": "r²SCAN", "starting_structure": "a calculated one from the Materials Project"}, "values": {"refractive_index_at_long_wavelengths": 1.69, "electronic_permittivity": 2.84, "refractive_index_at_589_nm": 1.7, "refractive_index_at_589_nm_by_polarisation": {"across c": 1.71, "along c": 1.69}, "birefringence_at_long_wavelengths": 0.014, "birefringence_at_589_nm": 0.018, "abbe_number": 52, "onset_of_direct_absorption_at_1_per_μm_eV": 6.24, "onset_above_band_gap_eV": 0.12, "onset_of_direct_absorption_at_10_per_μm_eV": 6.98, "direct_absorption_at_589_nm_per_μm": 0, "efficiency_of_an_ideal_solar_cell_0.5_μm_thick_by_direct_absorption_percent": 0.0}, "ground_state": {"method": "r²SCAN", "program": "dft", "energy_above_hull_meV_per_atom": 123, "magnetic_order": "none"}, "notes_on_the_results": {"notes": ["Every transition is moved up by 1.37 eV, which makes the least direct gap 6.16 eV, as in HSE06. The band gap in HSE06 is 6.12 eV, and without phonons nothing is absorbed between the two.", "The transition across r²SCAN's least direct gap, at the zone-boundary point k = (0, 1, 0.5), is weak: its Kane energy 2|p|²/m is 0.13 eV, as a mean over polarisations (0.15 across c and 0.11 along c). Several states lie at each end, and the Kane energy is summed over those at one end. The first transition at that point whose mean Kane energy is 1 eV or more lies 0.88 eV higher.", "The polarisations' onsets lie close together: their spread, from where one reaches 1 per μm to where all do, is 0.03 eV.", "Up to 13 eV, the mean ε₂, smoothed, has peaks of 3.1 at 8.0 eV, 2.5 at 9.3 eV, 3.3 at 10.4 eV and 2.7 at 11.4 eV."]}, "run_times": {"this_property": ["HSE06 single point with band energies (13 atoms, 45 k-points, bands at 4 k-points): 10 s on 16 vCPUs (AMD EPYC).", "r²SCAN single point with independent-particle optics, 2 runs (13 atoms, 128 k-points): 13 s (1 k-point for the optics, 35 empty bands) and 8.8 min (46 empty bands) on 4 vCPUs (AMD EPYC).", "Together these used 39 vCPU-minutes."]}}